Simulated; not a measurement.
{"formula": "W2CoRh", "space_group": "P4/mmm", "property": "magnetocrystalline anisotropy and orbital moments", "method": {"name": "r²SCAN with spin–orbit coupling, in the projected form, by second variation, summed by tetrahedra", "program": "dft", "known_error": "On 20 ferromagnetic metals in our tests, given their measured structures and orders, it had the measured easy direction for 16 and the anisotropy constant within a factor of two for 10, but another order can reverse its sign. r²SCAN has no unique form for spins that can tilt. On 60 random magnets with small cells, in the DFT code but with smearing, older PAW data and coarser k-meshes, the spin–orbit part in its multicollinear form, which we trust less, differed from the projected form's by a median of 21%, and had the other sign for 6. In the projected form, second variation came within 10% of self-consistent runs for 56 of the 58 of those that had both."}, "notes": ["In the calculated order, spins are opposed in all of the Co–Co pairs at 2.72 Å and in none at 3.84 Å. The real crystal's pattern can be another.", "The anisotropy is for 0 K, and includes the dipolar energy. We haven't tested the orbital moments against measurements.", "The remaining notes are on the crystal's structure and ground state.", "r²SCAN puts the magnetic metals Cr, Fe and Co too low in energy beside many of their compounds, so one that has been made can seem unstable, most of all where that element is among its competing phases.", "r²SCAN can give a metal moments that are too large, or that the real one lacks, and can choose the wrong order."], "caution": "Some of these results are doubtful; see the notes after them.", "structure": {"cell": {"a": 2.718, "c": 7.55}, "sites": [["W", "2g", 0, 0, 0.2388], ["Co", "1c", 0.5, 0.5, 0], ["Rh", "1d", 0.5, 0.5, 0.5]], "relaxed_in": "r²SCAN", "starting_structure": "a calculated one from the Alexandria database"}, "values": {"anisotropy_constant_MJ_per_m3": -0.063, "anisotropy_energy_meV_per_magnetic_atom": -0.022, "easy_plane_at_right_angles_to": "c", "direction_is_clear_of_the_k_point_error": true, "orbital_moments_μB": {"spins along c": {"Co": 0.097}, "spins along [110]": {"Co": 0.098}}}, "ground_state": {"method": "r²SCAN", "program": "dft", "energy_above_hull_meV_per_atom": 95, "magnetic_order": "antiferromagnetic"}, "notes_on_the_results": {"notes": ["Spin–orbit coupling is added to the collinear state by second variation. In r²SCAN the spin moments within atomic spheres are Co ±1.47 μB.", "The spins lie in the plane at right angles to c. Along c they cost 0.0219 meV per magnetic atom more, so K = −0.063 MJ/m³, to within about 0.026 from the k-points and how they are summed.", "In meV per magnetic atom, the energy along [110] less that along c is made of −0.051 from spin–orbit coupling in second variation with smearing, +0.018 from removing the smearing and +0.011 from the dipolar fields between the atoms (without a sample's shape). Half the change in each element's spin–orbit energy is W −0.238, Co +0.150, Rh −0.007. That splits what two elements cause together equally between them, and would add up to the first part if second order were exact. Here the shares add up to −0.095, which is far from it, so they are at best a rough guide to which element causes the anisotropy.", "Orbital moments are means over a site's atoms, projected on orthogonalised (Löwdin) atomic orbitals, in second variation, and positive where parallel to the atom's spin.", "The elements' parts nearly cancel, so second variation may be far off a self-consistent result.", "The dipolar part is summed over the spin density of the run without spin–orbit coupling. It leaves out each atom's field on itself, taking an atom to be all the points that lie nearest to it. With touching spheres as the atoms, it would be +0.0102 meV per magnetic atom, in place of +0.0111.", "In its projected form, r²SCAN sees the spin density only along the direction that is being tested, so a tilt of the spins away from that direction has no exchange field.", "By the DFT code's own check, second variation's spin–orbit part may be off even in sign, through terms of higher order in the coupling or too coarse a k-mesh.", "The finest k-mesh has 13,824 points. The directions' energies are summed on it by tetrahedra, which have no smearing but converge more slowly with the k-mesh. The density, the spin and orbital moments and the elements' shares have a Gaussian smearing of 0.1 eV. The PAW data and the cutoff, of 561 eV, are the defaults of the DFT code."]}, "run_times": {"this_property": ["r²SCAN single point (8 atoms, 512 k-points, spin-polarised): 23 s on 4 vCPUs (Intel Xeon).", "NumPy and SciPy, dipolar sum over the spin density: 4 s on 4 vCPUs (Intel Xeon).", "r²SCAN single point with force-theorem magnetic anisotropy, continued from the converged state, 3 runs (8 atoms, 512 k-points, spin-polarised): from 53 s to 8.0 min (13,824-point k-mesh for the non-self-consistent bands) on 4 vCPUs (Intel Xeon), summing to 12 min.", "Together these used 50 vCPU-minutes."]}}